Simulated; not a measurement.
{"material": "amorphous SiO₂/largely crystalline HfO₂ with an oxide layer of 75% Ti and 25% Ce", "family": "dipole layers between amorphous silica and largely crystalline hafnia", "design": {"dopant": "Ti", "codopant": "Ce", "share": 25}, "added_cations_1e14_per_cm2": {"Ce": 1.81, "Ti": 5.44}, "method": "Learned potentials made this structure. NEP89 quenched the two films, and PET-MAD relaxed them, and then, with every mass set to 25 u, melted the middle of the stack at 5000 K, held it at 3200 K for 4.5 ps, cooled it to 1400 K in 9 ps and then to 100 K, and relaxed it. r²SCAN at 500 eV (PAW, Γ point, dipole correction) then relaxed it for up to 12 steps, towards 0.12 eV/Å. Atoms tagged 0 stayed where the potentials put them, and those tagged 2 moved as one body. The undoped stacks' and crystalline oxides' values were calculated beforehand in the DFT code, with the same PAW files. A threshold shift is the vacuum step of a blank, which is the same stack with a layer of HfO₂, less this stack's.", "check_against_measurements": "This method missed its check: for six elements, differences between mean shifts were 0.32 V off, where 0.25 was allowed and predicting no change gives 0.44. That supports a large change's direction, and not its size. The other quantities are unchecked. No measured shift was compared for Ce. Measured with Ti alone, in other stacks: about +0.25 V for 1 nm of its oxide (Maeng et al., Applied Physics Letters 96, 082905, 2010).", "limits": "There is no silicon channel, gate metal or fixed charge, and the layer was put at the interface by hand. The potentials have no explicit long-range electrostatics. PET-MAD's energies favour large dipoles more than r²SCAN's do, so it probably exaggerates differences between layers. The slab's free faces can set its gap. The melt's height is fixed by an assumed volume for each oxide, which the added thickness mostly repeats.", "note": "This is one small glass. Its step scatters from glass to glass by 0.6 to 1.2 V, depending on the layer, so only the mean of many is a prediction. A state's shares are as the DFT code divides it among the atoms, and another division would give other shares.", "zero_of_the_shifts": "The blank only adds HfO₂ to HfO₂, which should shift nothing, yet its vacuum step lies 0.26 ± 0.05 V from that of the stack with no layer, for an unknown cause. So the zero of these shifts is unsure by about that much, and those from the blank were mostly more negative than the measured ones.", "threshold_shift_of_all_cells_V": {"mean": -0.278, "standard_error": 0.061, "cells": 122, "mean_from_the_stack_with_no_layer": -0.015}, "r2SCAN": {"vacuum_step_hafnia_less_silica_eV": -1.165, "slab_gap_eV": 1.518, "highest_filled_state_shares": {"O": 0.95, "Si": 0.0, "Hf": 0.05, "Ti": 0.0, "Ce": 0.0}, "lowest_empty_state_shares": {"O": 0.04, "Si": 0.0, "Hf": 0.0, "Ti": 0.0, "Ce": 0.96}, "threshold_shift_V": -0.379, "largest_force_left_eV_per_angstrom": 0.111, "dopants": {"Ce": {"effective_coordination_number": 5.41, "oxygen_bond_angstrom": 2.269, "share_of_its_oxygens_on_Si": 0.36, "share_of_its_oxygens_on_Hf": 0.36}, "Ti": {"effective_coordination_number": 4.08, "oxygen_bond_angstrom": 1.842, "share_of_its_oxygens_on_Si": 0.59, "share_of_its_oxygens_on_Hf": 0.18}}, "Si_O_Si_bridges": 39, "oxygens_on_one_Si": 18, "O_O_bonds": 0}, "structure_from_the_learned_potentials": {"cell_angstrom": [10.5, 10.5, 29.0], "elements": "O Si Si Si O O O Si O O O O O O O Si O O Si Si O O Si O O Si O O Si O Si O Si O Si O O O Si O O O O O Si Si O O O Si O O O O Si O O Si O O O O O Si O Si O Si Si Si O O O O O Hf O Hf O O Hf Hf Hf Hf Hf O O O Hf O O O O Hf O Hf O O O O O O O O O O O O O Hf O Hf Hf O Hf Hf O O O O Hf Hf O O O Hf O O Hf O Hf Hf Hf O O O Hf O O O O Hf O O O Ti O O O O Ti O O Ti Ce O O Ce O O O O Ti O O Ti Ti O", "tags": "111010100110101011000100100011101000011111101111011010101000010100111010111121111111212121222221221212221222122122211111211122211122221122122121111111111111111111111111", "positions_angstrom": [[1.443, 5.651, 13.058], [5.837, 9.679, 10.05], [1.961, 5.889, 11.503], [6.634, 8.382, 7.39], [5.221, 3.85, 15.859], [3.826, 2.789, 8.705], [6.651, 9.624, 11.476], [9.465, 2.589, 8.158], [0.504, 2.255, 7.694], [9.381, 5.397, 12.899], [0.856, 6.197, 10.386], [0.215, 10.23, 7.651], [4.474, 8.807, 10.27], [9.564, 5.928, 5.97], [5.302, 0.665, 9.685], [0.152, 10.073, 6.016], [6.638, 3.811, 13.283], [7.846, 5.017, 10.924], [8.408, 1.641, 5.721], [4.251, 2.934, 7.165], [5.741, 6.997, 7.392], [3.621, 2.112, 11.199], [5.97, 5.375, 7.313], [7.142, 5.053, 6.249], [4.622, 8.634, 12.885], [5.689, 0.572, 5.983], [8.088, 7.968, 6.847], [10.138, 7.206, 8.281], [1.033, 10.112, 10.958], [6.508, 5.445, 18.117], [6.427, 4.557, 10.336], [8.391, 1.663, 7.356], [4.672, 2.123, 9.96], [6.766, 9.087, 8.832], [2.854, 0.858, 6.029], [1.548, 0.157, 5.357], [4.211, 0.313, 5.313], [1.349, 0.78, 9.864], [10.383, 7.376, 9.861], [1.874, 2.884, 13.188], [5.962, 3.006, 10.43], [7.424, 7.248, 12.7], [5.419, 5.347, 11.364], [4.683, 4.481, 6.866], [8.433, 6.225, 11.883], [3.597, 8.586, 11.622], [6.949, 0.297, 17.368], [9.123, 2.059, 9.659], [3.076, 2.492, 6.104], [6.539, 2.173, 13.49], [4.04, 4.054, 13.105], [6.43, 4.784, 8.749], [9.081, 7.255, 10.794], [9.149, 4.119, 7.761], [6.417, 0.498, 15.804], [2.651, 0.53, 7.639], [3.0, 7.095, 11.566], [9.586, 7.378, 6.747], [9.504, 0.503, 5.322], [8.792, 3.213, 5.322], [6.974, 1.133, 5.132], [5.012, 1.711, 13.62], [6.045, 9.573, 6.477], [5.436, 4.876, 12.93], [5.433, 1.809, 7.02], [8.686, 4.574, 6.267], [0.567, 8.804, 10.144], [10.398, 8.366, 16.494], [2.987, 3.294, 12.09], [1.196, 0.878, 8.273], [10.124, 3.164, 11.719], [10.424, 8.464, 5.85], [8.456, 2.704, 20.211], [2.715, 4.74, 15.532], [1.428, 2.738, 20.023], [8.206, 6.695, 18.254], [10.186, 1.313, 22.052], [3.156, 4.115, 19.7], [4.944, 7.991, 20.254], [1.396, 5.249, 20.009], [4.973, 1.484, 18.338], [10.062, 4.299, 19.723], [10.29, 9.521, 19.783], [6.753, 9.215, 19.767], [6.686, 5.092, 23.441], [3.101, 5.539, 18.232], [4.938, 9.044, 23.805], [4.906, 2.669, 20.148], [4.938, 7.676, 22.335], [0.056, 9.637, 15.497], [3.182, 3.842, 21.855], [6.686, 6.56, 22.046], [10.19, 3.841, 21.858], [10.186, 5.09, 23.444], [3.184, 1.312, 22.05], [8.454, 1.509, 18.47], [4.933, 3.795, 23.806], [1.439, 9.041, 23.807], [4.908, 1.044, 16.233], [10.185, 6.56, 22.051], [8.328, 10.48, 19.814], [1.438, 3.794, 23.818], [1.435, 0.983, 23.868], [8.436, 0.987, 23.866], [9.944, 2.448, 14.246], [8.432, 6.239, 23.865], [6.693, 3.839, 21.858], [4.937, 0.985, 23.86], [4.886, 5.223, 20.02], [4.937, 2.426, 22.334], [6.694, 9.089, 21.852], [1.658, 1.431, 18.468], [1.435, 7.675, 22.332], [1.435, 6.237, 23.865], [8.437, 7.678, 22.333], [1.5, 6.769, 18.586], [7.63, 1.602, 12.404], [9.627, 3.286, 18.004], [5.191, 10.496, 19.706], [1.386, 7.967, 20.244], [10.186, 10.338, 23.438], [3.288, 9.401, 19.757], [1.574, 0.011, 20.07], [8.294, 5.271, 19.899], [3.188, 6.561, 22.05], [6.688, 10.341, 23.437], [10.188, 9.09, 21.851], [6.569, 7.981, 18.264], [6.61, 4.093, 19.73], [8.572, 7.955, 19.994], [1.435, 2.428, 22.342], [8.438, 2.43, 22.339], [3.185, 10.337, 23.437], [8.441, 3.795, 23.816], [3.247, 0.274, 18.235], [10.148, 5.904, 18.292], [3.185, 5.09, 23.442], [6.69, 1.312, 22.047], [6.71, 2.7, 18.219], [4.938, 6.237, 23.868], [8.44, 9.044, 23.808], [4.822, 6.721, 18.537], [3.185, 9.089, 21.85], [3.19, 8.038, 18.347], [10.317, 0.242, 11.841], [1.494, 5.803, 14.997], [7.766, 5.429, 15.969], [3.336, 2.795, 18.067], [0.081, 4.72, 15.142], [5.485, 6.026, 14.027], [5.864, 5.559, 15.796], [1.461, 1.611, 16.295], [7.14, 1.811, 15.013], [6.411, 8.768, 13.087], [3.616, 2.71, 15.233], [8.915, 7.81, 16.682], [10.304, 0.654, 18.51], [8.756, 3.647, 15.94], [6.573, 9.776, 14.703], [4.892, 6.794, 16.509], [2.529, 4.45, 11.051], [0.386, 8.624, 18.051], [0.016, 1.003, 15.402], [9.156, 1.398, 16.438], [2.38, 9.672, 11.767], [0.105, 3.964, 13.239], [9.195, 1.683, 11.436], [1.072, 7.212, 16.163]]}, "structure_after_r2SCAN": {"cell_angstrom": [10.5, 10.5, 29.0], "elements": "O Si Si Si O O O Si O O O O O O O Si O O Si Si O O Si O O Si O O Si O Si O Si O Si O O O Si O O O O O Si Si O O O Si O O O O Si O O Si O O O O O Si O Si O Si Si Si O O O O O Hf O Hf O O Hf Hf Hf Hf Hf O O O Hf O O O O Hf O Hf O O O O O O O O O O O O O Hf O Hf Hf O Hf Hf O O O O Hf Hf O O O Hf O O Hf O Hf Hf Hf O O O Hf O O O O Hf O O O Ti O O O O Ti O O Ti Ce O O Ce O O O O Ti O O Ti Ti O", "tags": "111010100110101011000100100011101000011111101111011010101000010100111010111121111111212121222221221212221222122122211111211122211122221122122121111111111111111111111111", "positions_angstrom": [[1.482, 5.656, 12.962], [5.866, 9.706, 10.044], [2.043, 5.908, 11.427], [6.634, 8.382, 7.39], [5.375, 3.901, 15.774], [3.826, 2.789, 8.705], [6.704, 9.644, 11.45], [9.465, 2.589, 8.158], [0.504, 2.255, 7.694], [9.411, 5.364, 12.891], [0.959, 6.226, 10.3], [0.215, 10.23, 7.651], [4.505, 8.836, 10.261], [9.564, 5.928, 5.97], [5.344, 0.688, 9.664], [0.152, 10.073, 6.016], [6.707, 3.878, 13.227], [7.894, 5.017, 10.889], [8.408, 1.641, 5.721], [4.251, 2.934, 7.165], [5.741, 6.997, 7.392], [3.64, 2.095, 11.18], [5.97, 5.375, 7.313], [7.142, 5.053, 6.249], [4.676, 8.668, 12.877], [5.689, 0.572, 5.983], [8.088, 7.968, 6.847], [10.138, 7.206, 8.281], [1.077, 10.127, 10.964], [6.692, 5.491, 17.918], [6.458, 4.576, 10.327], [8.391, 1.663, 7.356], [4.694, 2.132, 9.949], [6.766, 9.087, 8.832], [2.854, 0.858, 6.029], [1.548, 0.157, 5.357], [4.211, 0.313, 5.313], [1.368, 0.789, 9.86], [10.438, 7.392, 9.845], [1.947, 2.916, 13.143], [5.956, 3.038, 10.446], [7.479, 7.239, 12.667], [5.474, 5.42, 11.324], [4.683, 4.481, 6.866], [8.484, 6.209, 11.867], [3.649, 8.612, 11.619], [7.122, 0.344, 17.231], [9.144, 2.038, 9.652], [3.076, 2.492, 6.104], [6.633, 2.237, 13.392], [4.114, 4.08, 13.045], [6.43, 4.784, 8.749], [9.169, 7.232, 10.808], [9.149, 4.119, 7.761], [6.565, 0.536, 15.683], [2.651, 0.53, 7.639], [3.064, 7.12, 11.558], [9.586, 7.378, 6.747], [9.504, 0.503, 5.322], [8.792, 3.213, 5.322], [6.974, 1.133, 5.132], [5.114, 1.759, 13.53], [6.045, 9.573, 6.477], [5.488, 4.929, 12.88], [5.433, 1.809, 7.02], [8.686, 4.574, 6.267], [0.586, 8.831, 10.148], [10.569, 8.417, 16.33], [3.056, 3.317, 12.042], [1.196, 0.878, 8.273], [10.295, 3.242, 11.539], [10.424, 8.464, 5.85], [8.65, 2.768, 20.025], [2.88, 4.799, 15.424], [1.599, 2.807, 19.825], [8.388, 6.754, 18.094], [10.372, 1.372, 21.869], [3.33, 4.176, 19.519], [5.131, 8.062, 20.076], [1.58, 5.314, 19.852], [5.146, 1.544, 18.194], [10.245, 4.359, 19.543], [10.47, 9.582, 19.61], [6.936, 9.276, 19.596], [6.872, 5.151, 23.258], [3.279, 5.596, 18.071], [5.123, 9.103, 23.622], [5.077, 2.734, 19.954], [5.123, 7.735, 22.152], [0.216, 9.679, 15.316], [3.368, 3.901, 21.672], [6.872, 6.619, 21.863], [10.375, 3.9, 21.675], [10.371, 5.15, 23.26], [3.37, 1.371, 21.866], [8.63, 1.55, 18.313], [5.119, 3.854, 23.622], [1.624, 9.1, 23.624], [5.064, 1.091, 16.103], [10.371, 6.619, 21.867], [8.511, 10.543, 19.662], [1.624, 3.853, 23.634], [1.621, 1.042, 23.684], [8.622, 1.046, 23.683], [9.967, 2.45, 14.04], [8.618, 6.298, 23.681], [6.879, 3.898, 21.674], [5.123, 1.044, 23.676], [5.075, 5.279, 19.844], [5.122, 2.485, 22.151], [6.879, 9.148, 21.669], [1.824, 1.48, 18.295], [1.621, 7.734, 22.149], [1.621, 6.296, 23.682], [8.622, 7.737, 22.15], [1.679, 6.826, 18.428], [7.71, 1.681, 12.303], [9.773, 3.354, 17.808], [5.378, 10.555, 19.535], [1.56, 8.036, 20.064], [10.372, 10.397, 23.255], [3.467, 9.464, 19.58], [1.75, 0.079, 19.884], [8.467, 5.332, 19.727], [3.374, 6.62, 21.867], [6.874, 10.4, 23.254], [10.374, 9.149, 21.668], [6.753, 8.025, 18.104], [6.795, 4.155, 19.548], [8.758, 8.018, 19.808], [1.621, 2.487, 22.158], [8.624, 2.489, 22.156], [3.371, 10.396, 23.254], [8.627, 3.854, 23.633], [3.426, 0.338, 18.065], [10.333, 5.957, 18.135], [3.371, 5.149, 23.258], [6.876, 1.371, 21.864], [6.9, 2.758, 18.039], [5.124, 6.296, 23.684], [8.625, 9.103, 23.625], [4.998, 6.788, 18.387], [3.371, 9.148, 21.667], [3.368, 8.098, 18.183], [10.408, 0.282, 11.886], [1.597, 5.796, 14.892], [7.939, 5.486, 15.779], [3.497, 2.846, 17.863], [0.234, 4.654, 15.077], [5.532, 6.089, 13.957], [6.011, 5.617, 15.701], [1.599, 1.667, 16.096], [7.264, 1.853, 14.894], [6.475, 8.765, 13.039], [3.738, 2.745, 15.171], [9.088, 7.858, 16.518], [10.475, 0.702, 18.326], [8.828, 3.672, 15.79], [6.702, 9.807, 14.606], [5.046, 6.88, 16.371], [2.632, 4.473, 10.986], [0.574, 8.693, 17.871], [0.155, 1.038, 15.207], [9.319, 1.438, 16.264], [2.426, 9.688, 11.768], [0.185, 3.963, 13.122], [9.319, 1.742, 11.427], [1.224, 7.254, 15.995]]}, "run_times": ["melt and quench of 2 cells with the learned potential PET-MAD, 64 runs (168 atoms): 2,931 to 5,860 s each on 4 vCPUs (AMD EPYC).", "r²SCAN relaxation, 128 runs (168 atoms): 215 to 11,271 s each on 16 vCPUs (AMD EPYC, Intel Xeon).", "HSE06 single point, 4 runs (168 atoms): 455 to 694 s each on 16 vCPUs (AMD EPYC)."]}